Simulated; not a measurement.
{"formula": "Ti3Ni4Zn", "space_group": "R-3m", "property": "optical response and colour of a metal", "method": {"name": "r²SCAN", "program": "dft", "known_error": "In our tests on 21 metals, its reflectance near 633 nm missed the measured one by 4 percentage points in the median, but by 19 to 28 in copper, TiN and AuAl₂, and in an earlier test by 38 in VN."}, "notes": ["The spectrum is that of independent particles, without local fields or spin–orbit coupling. The free electrons' damping isn't calculated, but taken as 0.1 eV. The transitions between bands are smeared by 0.1 eV, and their lifetimes, which would smooth peaks and dips, are left out.", "A reflectance is a flat surface's at normal incidence, and the colour is that of its mirror reflection in daylight. They and ε are means over polarisations. The film is free-standing and has that mean ε, and the sunlight is AM1.5G. The sphere is far smaller than the wavelength, and a value for a range is a mean over photon energy. The dip is the lowest clear local minimum from 390 to 750 nm, and its place is only rough.", "The lowest plasmon is taken as the first energy at which ε₁ rises through zero with an ε₂ under 2, or under 5 if that zero is sharp. The strongest peak of energy loss can lie far higher. Over 8 eV ε₁ often grazes zero, so the plasmon can be many eV wide, and another zero could have counted. Its energy hasn't been tested against measurement."], "values": {"unscreened_plasma_energy_of_free_electrons_eV": 3.36, "least_unscreened_plasma_energy_over_polarisations_eV": 3.13, "polarisation_of_plasmon_and_onset": "none, as they are those of the mean ε", "lowest_plasmon_eV": 14.91, "interband_onset_eV": null, "reflectance_percent": {"450 nm": 50, "550 nm": 46, "633 nm": 41, "650 nm": 41}, "permittivity_at_633_nm": {"ε1": 7.6, "ε2": 13}, "dip_in_reflectance": {"wavelength_nm": 650, "reflectance_percent": 41}, "interband_ε2": {"0.5 eV": 75, "0.75 eV": 34, "1 eV": 24, "1.25 eV": 19, "1.5 eV": 14, "2 eV": 13, "3 eV": 20, "5 eV": 7.3}, "colour_CIELAB": {"L*": 73, "a*": -2, "b*": -5, "C*": 6}, "sunlight_absorbed_by_an_opaque_piece_percent": 45, "daylight_through_a_10_nm_film_percent": 26, "width_of_hyperbolic_range_eV": 0.0, "absorption_of_a_small_sphere_in_water_um2_per_um3": {"400 to 700 nm": 10, "700 to 1350 nm": 7.7}, "mean_interband_ε2_from_800_to_2500_nm": 28}, "structure": {"cell": {"a": 4.17, "c": 20.576}, "sites": [["Ti", "3a", 0, 0, 0], ["Ti", "6c", 0, 0, 0.2442], ["Ni", "6c", 0, 0, 0.1205], ["Ni", "6c", 0, 0, 0.3676], ["Zn", "3b", 0, 0, 0.5]], "relaxed_in": "r²SCAN", "starting_structure": "a calculated one from the Alexandria database"}, "ground_state": {"method": "r²SCAN", "program": "dft", "energy_above_hull_meV_per_atom": 30, "magnetic_order": "none"}, "notes_on_the_results": {"notes": ["The free electrons' plasma energy is 3.36 eV (3.5 across c and 3.1 along c). The mean ε₁ first rises through zero at 1.50 eV, but with an ε₂ of 14 that is too damped to count as a plasmon. The lowest zero that is sharp, or has little loss, is the plasmon at 14.91 eV.", "Up to 8 eV, the mean ε₂ of the transitions between bands has a local peak of 22 at 3.8 eV. It is already over 1 at 0.3 eV, the lowest energy that is looked at, so no onset is given. A clear window, in which it stays under 1 just above the plasmon, is looked for only where the plasmon lies under 5 eV.", "Between 0.5 and 5 eV, a small sphere of it in water absorbs with its most prominent peak at 1.80 eV, where its cross-section for each volume is 10 μm² per μm³ and ε is 2.2 + 15i for the polarisation that absorbs most. By 5 eV that cross-section has risen further, to 61. The sphere's plasmon needs ε₁ near −3.5 and a small ε₂.", "From 3.46 eV to 3.63 eV, ε₁ is negative for one polarisation and positive for another, and that is the widest of several such stretches. But to count as hyperbolic it has to be larger in size than ε₂ in both, and no such range is 0.05 eV wide. Within that stretch it comes nearest at 3.52 eV, where ε is −0.74 + 20i across c and 1.6 + 21i along c."]}, "run_times": {"this_property": ["r²SCAN single point with independent-particle optics (8 atoms, 784 k-points, 131 bands, k·p interpolation between the k-points): 2.2 min on 4 vCPUs (AMD EPYC)."]}}